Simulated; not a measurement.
{"formula": "Sb2Te3", "space_group": "R-3m", "property": "a calculation that gave no result", "of": "the electronic and static permittivities, Born charges and optical vibrations at Γ", "method": {"name": "the dielectric response, starting from the crystal as relaxed in r²SCAN0", "program": "our DFT code", "in_general": "Perturbation theory gives the electronic permittivity and Born charges, without dispersion corrections. Where it can't take the ground state's functional, the crystal is relaxed in another. Harmonic vibrations give the ions' part. Against measurements, r²SCAN's electronic permittivity was typically 5% off (HSE06's 2%), at worst 31% high or 66% low, and the top frequency 3%. Across 120 crystals, r²SCAN's static permittivity was typically 4% off below 20, and 21% above. Our DFT code gives the electrons' response and force constants. A repeat uses VASP. Our own scripts take slopes where VASP gives only forces or Berry phases, impose symmetry and sum rules, find the modes, and apply Gonze and Lee's formulas."}, "notes": ["Its times may leave out other runs that it had begun."], "structure": {"cell": {"a": 4.263, "c": 32.312}, "sites": [["Sb", "6c", 0, 0, 0.3947], ["Te", "3a", 0, 0, 0], ["Te", "6c", 0, 0, 0.2202]], "relaxed_in": "r²SCAN0", "starting_structure": "a measured one from the Crystallography Open Database"}, "notes_on_the_results": {"notes": ["It was stopped before it finished."]}, "run_times": {"this_calculation": ["Our DFT code, r²SCAN0 DFPT Γ-point phonons with their ground state (5 atoms, 100 k-points): 58 min on 16 vCPUs (Intel Xeon).", "Our DFT code, r²SCAN DFPT Γ-point phonons with their ground state, 2 runs (5 atoms): 74 s (100 k-points) and 4.4 min (338 k-points) on 16 vCPUs (Intel Xeon).", "Our DFT code, r²SCAN0 single point (5 atoms, 50 k-points): 15 s on 16 vCPUs (Intel Xeon).", "Our DFT code, r²SCAN0 DFPT permittivity and Born charges with their ground state (5 atoms, 50 k-points): 13 min on 16 vCPUs (Intel Xeon).", "Our DFT code, r²SCAN0 DFPT permittivity and Born charges with their ground state, unfinished (5 atoms, 256 k-points): 5.0 h on 16 vCPUs (AMD EPYC).", "Together these used 101 vCPU-hours."]}}